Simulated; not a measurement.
{"formula": "Cs3Tl3PbCl8", "space_group": "R-3m", "property": "refractive index and optical absorption", "method": {"name": "r²SCAN+rVV10 by independent particles, moved to HSE06's gap, without excitons, local fields, phonons or spin–orbit coupling", "program": "dft", "known_error": "In our tests on 54 crystals with direct gaps over 1.2 eV, it missed the refractive index measured below the gap by 3% on average, while Abbe numbers were about a quarter too high, and absorption near the edge was often only half the measured."}, "notes": ["If p, d or f levels of Tl and Pb form a band edge, spin–orbit coupling mixes them, which can brighten a weak or forbidden transition, though not one that parity forbids, and can shrink the spread between polarisations.", "The onsets share the error of HSE06's gap. In our tests on ten halides of Tl or Pb, HSE06 without spin–orbit coupling missed the measured gap by 0.3 eV on average, either way.", "In our tests on five halides of Tl or Pb, HSE06's gap with the coupling was 0.4 to 1.0 eV narrower than the measured one.", "Coordinates of k are in the reciprocal axes of the conventional cell.", "The remaining notes are on the crystal's structure and ground state.", "Without spin–orbit coupling, the gap in r²SCAN+rVV10 of a halide of Tl or Pb is typically about 10% too narrow.", "With spin–orbit coupling a gap in r²SCAN+rVV10 is usually too narrow, so it needn't be nearer the real one than the gap without."], "caution": "Some of these results are doubtful; see the notes after them.", "structure": {"cell": {"a": 9.11, "c": 23.945}, "sites": [["Cs", "9d", 0.5, 0, 0.5], ["Tl", "9e", 0.5, 0, 0], ["Pb", "3a", 0, 0, 0], ["Cl", "6c", 0, 0, 0.2574], ["Cl", "18h", 0.1511, 0.8489, 0.0695]], "relaxed_in": "r²SCAN+rVV10", "starting_structure": "a calculated one from the Alexandria database"}, "values": {"refractive_index_at_long_wavelengths": 1.78, "electronic_permittivity": 3.17, "refractive_index_at_589_nm": 1.82, "refractive_index_at_589_nm_by_polarisation": {"across c": 1.83, "along c": 1.82}, "birefringence_at_long_wavelengths": 0.01, "birefringence_at_589_nm": 0.012, "abbe_number": 26, "onset_of_direct_absorption_at_1_per_μm_eV": 4.75, "onset_above_band_gap_eV": 0.34, "onset_of_direct_absorption_at_10_per_μm_eV": 5.25, "direct_absorption_at_589_nm_per_μm": 0, "efficiency_of_an_ideal_solar_cell_0.5_μm_thick_by_direct_absorption_percent": 0.0}, "ground_state": {"method": "r²SCAN+rVV10", "program": "dft", "energy_above_hull_meV_per_atom": 57, "magnetic_order": "none"}, "notes_on_the_results": {"notes": ["Every transition is moved up by 0.61 eV, which makes the least direct gap 4.43 eV, as in HSE06. The band gap in HSE06 is 4.41 eV, and without phonons nothing is absorbed between the two.", "The transition across r²SCAN+rVV10's least direct gap, at the zone-boundary point k = (0, 0, 1.5), is forbidden or nearly so: its Kane energy 2|p|²/m is under 0.01 eV. The first transition at that point whose mean Kane energy is 1 eV or more lies 0.65 eV higher.", "Direct absorption that is under 1 per μm, but can still matter in a thick piece, begins at the least direct gap of 4.43 eV.", "Some polarisation reaches 1 per μm at 4.68 eV, and at 5.07 eV all of them do, a spread of 0.39 eV. By axis, it is first reached at 5.07 eV across c and 4.68 eV along c.", "Up to 11 eV, the mean ε₂, smoothed by 0.1 eV, has a peak of 6.0 at 6.6 eV.", "Spin–orbit coupling, which is left out, narrows the least direct gap by 0.30 eV, and may move the onsets by as much."]}, "run_times": {"this_property": ["HSE06 single point (15 atoms, 2×2×2 k-mesh): 14 s on 16 vCPUs (Intel Xeon).", "r²SCAN+rVV10 single point with independent-particle optics (15 atoms, 3×3×3 k-mesh, 165 bands, k·p interpolation between the k-points): 66 s on 4 vCPUs (Intel Xeon).", "r²SCAN+rVV10 single point with independent-particle optics (15 atoms, 3×3×3 k-mesh, 1 k-point for the optics, 45 empty bands): 51 s on 4 vCPUs (Intel Xeon).", "Together these used 12 vCPU-minutes."]}}